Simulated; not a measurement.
{"property": "binding of a point defect to a dislocation", "host": "AlSb", "host_structure": "zinc-blende", "dislocation": "30° Shockley partial", "burgers_vector": "1/6⟨112⟩, 2.52 Å long", "line": "⟨110⟩", "glide_plane": "{111}", "core": "Al core", "form": "glide set, with its core atoms paired along the line", "defect": "Sn in place of Al", "series": ["Substitutes for Al, and its vacancy, at the 30° Shockley partial (Al core) in AlSb, by defect", "Sn in place of Al at the dislocations of AlSb, by dislocation"], "definition": "The defect's energy in the perfect crystal less that at its best place found at the core, each over the same cell without it, so that a positive value means attraction. The defect is defined by the atoms added and removed, and may take any shape. The main value has the Fermi level at the middle of each method's own gap, and on each side the charge that HSE06 makes stable there, among those found. The cores' own bands keep their filling.", "cell": "A periodic cell of 576 atoms, 17.5 Å long along the line, has two straight dislocations of opposite sign, joined by a ribbon of intrinsic stacking fault. Each lies 21 Å from the nearest other, and the cell was strained to cancel its mean stress, except along the line. The two cores are chemically unlike, and can carry opposite charges, which shifts each one's electrostatic potential. One dislocation takes the defect.", "method": "Plane-wave PAW DFT in our DFT code, at 0 K, with no vibrations or spin–orbit coupling. Every run has a cutoff of 330 eV (the middle of its fade, and below the program's default for many elements), with our DFT code's larger frozen core for Sb, and Gaussian smearing of 0.01 eV. r²SCAN relaxed the structures, at its own lattice. The values in HSE06 and a dielectric-dependent r²SCAN hybrid (9.7% exact exchange, which is 1/ε∞ in r²SCAN) are single points on those. Each supercell's energy follows our DFT code's search for lower electronic states, magnetic ones included. The reference is a perfect supercell of 576 atoms with the same length along the line. Forces are under 0.02 eV/Å, at the k-point (¼, ¼, ¼). Charged cells have Kumagai and Oba's correction, with r²SCAN's static permittivity (a mean of 11.6), and the two cells are aligned by the potential at the atoms farthest from the cores. A charge counts only where our own test finds its carriers bound to the defect, and not spread through the cell or along a core. A carrier that only a hybrid's own relaxation would trap is missed.", "search": "At the core the learned potential PET-MAD made 62 relaxations, from unlike sites and from random leaps. At each charge of the main search another learned potential relaxed 42 starts. DFT relaxed 12 structures: the lowest of those and some sites picked for their strain or bonding, and at other charges its own lowest and some with a bond opened. The perfect crystal was searched likewise, with 8 in DFT.", "known_errors": "This kind of calculation missed its small check against measurements. In Si, r²SCAN binds neutral O 44% and neutral B 90% more strongly than measured, and neutral Au 53% more weakly, though measurements average over sites. A weaker check of sites, mostly against images of nitride alloys, passed with 9 of 10: in eight cases in GaN, AlN and diamond (four from one experiment) r²SCAN puts the solute on the observed side of the core, as its size alone would, and in GaN it picks the dislocation that gathers more Al, but not the one that gathers more Mg. Binding energies in other hosts, and the charge levels, are unchecked. In 15 repeats, a cell with 1.8 times the atoms changed r²SCAN's binding by 0.025 eV (3%) on average, and by up to 0.08 eV (20%) for a charged dopant in GaAs. In 5, a longer line changed it by 0.016 eV (1%) on average. In 29 random cases, two searches from different seeds, one twice as wide and neither with exchanges of atoms, gave main values within 0.05 eV in 25. For a vacancy and an interstitial in SiC they differed by 0.6 and 0.7 eV (19 and 66%). In 6 cases the energy at some charge differed by over 0.1 eV, so the other charges and the levels are less sure. On 67 bindings in 14 semiconductors, r²SCAN in VASP differed by 0.024 eV (2%) on average, and at most by 0.18 eV (43%), for Cu in InP. That leaves out five in which VASP ended in another spin state, and those in which it gave no value. In 58 tests of r²SCAN, PBEsol and RPBE on small cells, these settings gave forces within 0.5% of those at 600 eV with the default cores.", "doubts": ["A charged defect's binding here includes the electrostatic potential of a charged line, which depends on the distance to the other core, and in a real crystal on its screening."], "charge": {"at_the_core": 1, "in_the_perfect_crystal": 1}, "binding_energy_eV": {"r²SCAN": 0.78, "HSE06": 0.77, "dielectric-dependent r²SCAN hybrid": 0.81}, "agreement": "All find attraction. They span 0.04 eV, or 5% of their mean size.", "by_charge": {"+2": {"r²SCAN at the core": "leaves holes in a band", "r²SCAN in the perfect crystal": "not calculated"}, "+1": {"r²SCAN at the core": "1 Al + 3 Sb at 2.76–2.86 Å, 0.0 μB", "r²SCAN in the perfect crystal": "4 Sb at 2.82 Å, 0.0 μB", "binding_eV": {"r²SCAN": 0.78, "HSE06": 0.77}}, "0": {"r²SCAN at the core": "changes the other dislocation's bonds, probably by passing carriers to it", "r²SCAN in the perfect crystal": "4 Sb at 2.88–2.89 Å, 1.0 μB"}, "−1": {"r²SCAN at the core": "changes the other dislocation's bonds, probably by passing carriers to it", "r²SCAN in the perfect crystal": "3 Sb + 3 Al at 2.84–3.23 Å, 0.0 μB"}, "−3": {"r²SCAN at the core": "not calculated", "r²SCAN in the perfect crystal": "leaves electrons in a band"}}, "charge_levels": {"about": "Transitions between the charges that count, in eV above the perfect crystal's valence edge, so with no shallow, hydrogen-like ones. HSE06 has only the charges that r²SCAN makes stable, or nearly so, in or near its gap, at the core or in the crystal. The core's are given only within the window in which the clean core stays neutral, as judged by the clean array's bands and by opening a bond to trap two carriers.", "r²SCAN": {"crystal's_gap": 1.52, "in_the_perfect_crystal": {"+1/0": 1.19, "0/−1": 1.46}, "window": [0.14, 1.0], "at_the_core": "none found", "binding_eV_with_the_Fermi_level_at_the_window's_ends": [0.78, 0.78]}, "HSE06": {"crystal's_gap": 1.79, "in_the_perfect_crystal": {"+1/0": 1.44, "0/−1": 1.6}, "window": [0.28, 1.35], "at_the_core": "none found", "binding_eV_with_the_Fermi_level_at_the_window's_ends": [0.77, 0.77]}}, "by_place": {"about": "r²SCAN's binding at each unlike place that it relaxed, with the charge +1 there and in the perfect crystal.", "columns": ["x from the core's middle (Å)", "y", "the clean site's volume (% over the crystal's)", "nearest atoms", "binding (eV)"], "rows": [[0.1, 0.6, -3.7, "1 Al + 3 Sb at 2.76–2.86 Å", 0.78], [0.1, 0.6, -2.9, "1 Al + 3 Sb at 2.76–2.85 Å", 0.77], [-3.5, 0.2, -3.8, "4 Sb at 2.80–2.85 Å", 0.24], [-1.1, 4.0, -4.9, "4 Sb at 2.79–2.82 Å", 0.22], [2.0, -3.2, 4.5, "4 Sb at 2.84–2.88 Å", 0.18], [-10.7, -10.4, 0.1, "4 Sb at 2.82–2.83 Å", 0.02, "between the dislocations"]]}, "structures_in_r²SCAN": {"about": "Of the main states. Atoms are given in Å from the guest, with z along the line, and at the core y normal to {111}. The crystal's nearest neighbours are 2.68 Å apart. A Löwdin charge depends on its basis, and suits only a comparison of the two places.", "clean_core": {"period_ang": 8.74, "in_8.74_ang_of_line": {"rings_of_3_4_5_or_7_atoms": {"5": 3}, "atoms_without_their_four_usual_neighbours": {"Al bonded to 1 Al and 3 Sb": 2}}, "shortest_and_longest_bonds_ang": {"Al–Sb": [2.63, 2.77], "Al–Al": [2.62, 2.62]}, "least_and_greatest_bond_angle_deg": [86, 129]}, "at_the_core": {"ang_from_the_core's_middle": 0.6, "side": "the extra half-plane's (compressed)", "clean_site's_Voronoi_volume_percent_over_the_crystal's": -3.7, "clean_site's_neighbours": {"Al": 1, "Sb": 3}, "electron's_potential_energy_at_the_clean_site_over_the_far_atoms'_eV": 0.76, "nearest_atoms": "1 Al + 3 Sb at 2.76–2.86 Å", "ang_off_its_site": 0.08, "host_atoms_that_moved_over_0.3_bonds": 0, "Lowdin_charge_e": 0.12, "moment_added_to_the_cell_muB": 0.0, "charge_correction_eV": 0.06, "atoms": ["Sn 0.00 0.00 0.00", "Al -0.06 0.01 -2.76", "Sb 2.44 -1.24 0.57", "Sb 0.02 2.64 0.98", "Sb -2.26 -1.16 1.31", "Al -3.63 -0.30 -0.86", "Al -1.26 3.49 -1.17", "Al 3.60 -0.30 -1.67", "Sb -2.38 -1.19 -3.04", "Sb -0.02 2.58 -3.35", "Al 2.55 3.38 0.80", "Al 1.97 -3.87 0.10", "Al 3.47 -0.22 2.85", "Sb 2.13 -1.14 -3.79", "Sb -3.69 2.40 -0.98", "Al -1.97 -3.81 1.75", "Sb 3.72 2.39 -1.41", "Sb -0.61 -4.63 -0.38"]}, "in_the_perfect_crystal": {"nearest_atoms": "4 Sb at 2.82 Å", "ang_off_its_site": 0.0, "host_atoms_that_moved_over_0.3_bonds": 0, "Lowdin_charge_e": 0.19, "moment_added_to_the_cell_muB": 0.0, "charge_correction_eV": 0.06, "atoms": ["Sn 0.00 0.00 0.00", "Sb 1.33 -0.94 2.30", "Sb 1.33 -0.94 -2.30", "Sb -2.66 -0.94 0.00", "Sb 0.00 2.82 0.00", "Al -0.02 0.02 -4.42", "Al -0.02 0.02 4.42", "Al -1.29 3.59 -2.23", "Al -3.82 0.02 -2.23", "Al -3.82 0.02 2.23", "Al -1.29 3.60 2.23", "Al 3.84 0.02 -2.19", "Al 3.84 0.02 2.19", "Al -2.53 -3.63 0.00", "Al 1.27 -3.63 2.19", "Al 1.27 -3.63 -2.19", "Al 2.58 3.59 0.00"]}}, "run_times": ["r²SCAN relaxation of the host alone in the dipole's cell, with a search for lower electronic states, in our DFT code (576 atoms): 37 s on one H100.", "a search of a defect's sites and shapes, with the learned potential PET-MAD, 2 runs (576 atoms): 174 to 259 s each on 16 vCPUs (AMD EPYC 9755).", "r²SCAN relaxation of the defect in the dipole's cell, with a search for lower electronic states, in our DFT code, 12 runs (576 atoms): 35 to 226 s each on one H100.", "relaxations with a learned potential, and not DFT, 8 runs (576 atoms): 2 to 8 s each on one shared H100.", "HSE06 single point of the defect in the dipole's cell, with a search for lower electronic states, in our DFT code (576 atoms): 66 s on one H100.", "HSE06 single point of the host alone in the dipole's cell, with a search for lower electronic states, in our DFT code (576 atoms): 66 s on one H100.", "r²SCAN relaxation of carriers that the clean core traps, in the dipole's cell, with a search for lower electronic states, in our DFT code, 2 runs (576 atoms): 34 to 206 s each on one H100.", "HSE06 single point of carriers that the clean core traps, in the dipole's cell, with a search for lower electronic states, in our DFT code (576 atoms): 61 s on one H100.", "dielectric-dependent r²SCAN hybrid single point of the defect in the dipole's cell, with a search for lower electronic states, in our DFT code (576 atoms): 92 s on one H100.", "dielectric-dependent r²SCAN hybrid single point of the host alone in the dipole's cell, with a search for lower electronic states, in our DFT code (576 atoms): 89 s on one H100.", "r²SCAN relaxation of the host alone in the perfect supercell, with a search for lower electronic states, in our DFT code (576 atoms): 31 s on one H100.", "r²SCAN relaxation of the defect in the perfect supercell, with a search for lower electronic states, in our DFT code, 8 runs (576 atoms): 37 to 116 s each on one H100.", "HSE06 single point of the defect in the perfect supercell, with a search for lower electronic states, in our DFT code, 3 runs (576 atoms): 64 to 71 s each on one H100.", "HSE06 single point of the host alone in the perfect supercell, with a search for lower electronic states, in our DFT code (576 atoms): 67 s on one H100.", "dielectric-dependent r²SCAN hybrid single point of the defect in the perfect supercell, with a search for lower electronic states, in our DFT code (576 atoms): 93 s on one H100.", "dielectric-dependent r²SCAN hybrid single point of the host alone in the perfect supercell, with a search for lower electronic states, in our DFT code (576 atoms): 93 s on one H100."]}